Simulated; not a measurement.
{"formula": "Fe3Cr2P6TeO24", "space_group": "R3", "property": "effective masses", "method": {"name": "r²SCAN+U without spin–orbit coupling or phonons, as the bare bands' conductivity masses, averaged over each edge's carriers at 300 K", "program": "The DFT code and BoltzTraP2 26.3.1"}, "notes": ["A carrier's mass is the harmonic mean over directions.", "The distance to the next band is the least at one k-point, among the states within 0.1 eV of the edge.", "A density-of-states mass is that of one band with both spins which would hold as many carriers.", "The moments are held in their order, which a real crystal may have lost at 300 K. Another order, even of nearly the same energy, can halve or double a heavy mass.", "Values are capped at 50 mₑ. A heavier mass is only rough, and the interpolation's noise can make it far too light.", "These masses can depend strongly on the U, and with the same U two codes differed by a quarter in one of our tests. Real carriers in such a crystal may hop as small polarons, which are left out.", "Coordinates of k are in the reciprocal axes of the conventional cell.", "The remaining notes are on the crystal's structure and ground state.", "In our tests on oxides, the gap in r²SCAN with a U missed measured ones by 0.5 eV on average, and was about as often too wide as too narrow.", "r²SCAN+U can choose the wrong magnetic order, or give one to a crystal that really has none."], "caution": "Some of these results are doubtful; see the notes after them.", "values": {"electron_mass_mₑ": 21, "electron_masses_by_direction_mₑ": {"in the ab plane": 28, "along c": 13}, "electron_density_of_states_mass_mₑ": 15, "effective_density_of_conduction_states_at_300_K_per_cm3": 1.4e+21, "conduction_bottom_at": "zone-boundary point k = (0, 0.5, 1)", "distance_to_the_next_conduction_band_of_its_spin_eV": 0.0, "distance_to_the_conduction_bottom_of_the_other_spin_eV": 1.16, "hole_mass_mₑ": "over 50", "hole_masses_by_direction_mₑ": {"in the ab plane": "over 50", "along c": "over 50"}, "hole_density_of_states_mass_mₑ": 18, "effective_density_of_valence_states_at_300_K_per_cm3": 1.9e+21, "valence_top_at": "zone-boundary point k = (0.5, 0, 0.5)", "distance_to_the_next_valence_band_of_its_spin_eV": 1.54, "distance_to_the_valence_top_of_the_other_spin_eV": 1.56}, "structure": {"cell": {"a": 8.697, "c": 19.489}, "sites": [["Fe", "3a", 0, 0, 0], ["Fe", "3a", 0, 0, 0.2022], ["Fe", "3a", 0, 0, 0.5069], ["Cr", "3a", 0, 0, 0.3544], ["Cr", "3a", 0, 0, 0.8559], ["P", "9b", 0.0059, 0.6976, 0.0991], ["P", "9b", 0.0223, 0.3494, 0.2744], ["Te", "3a", 0, 0, 0.6999], ["O", "9b", -0.0119, 0.1566, 0.2801], ["O", "9b", 0.0032, 0.2488, 0.6802], ["O", "9b", 0.0072, 0.8363, 0.7788], ["O", "9b", 0.0072, 0.8024, 0.161], ["O", "9b", 0.1086, 0.6619, 0.6989], ["O", "9b", 0.1646, 0.4604, 0.2225], ["O", "9b", 0.1601, 0.4853, 0.5858], ["O", "9b", 0.1623, 0.6589, 0.0963]], "relaxed_in": "r²SCAN+U (U = 2.5 eV on Fe and 1 eV on Cr)", "starting_structure": "a calculated one from the Materials Project"}, "ground_state": {"method": "r²SCAN+U", "program": "dft", "energy_above_hull_meV_per_atom": 87, "magnetic_order": "ferrimagnetic", "kind_of_order_is_decided_in_this_method": false}, "notes_on_the_results": {"notes": ["Holes, whose edge lies at the zone-boundary point k = (0.5, 0, 0.5): 500 mₑ in the ab plane and 660 along c, with a harmonic mean of 550. Their density-of-states mass, that of one band with both spins which would hold as many carriers as all their valleys do, is 17.6 mₑ. At the edge's own wavevector, the next band of its spin lies 1.66 eV lower. Among the states within 0.1 eV of the edge, that vertical distance falls to about 1.54 eV. The other spin's edge lies about 1.56 eV lower.", "The gap of these bands, 0.77 eV, is well under HSE06's, 1.43, but HSE06 can overstate the gaps of such compounds, so either may be the nearer.", "The remaining notes are on the crystal's structure and ground state.", "The crystal's relaxation moved far from the starting structure.", "The magnetic order is undecided, since the lowest states are too close to rank with confidence."], "on_the_method": {"known_error": "We have no test on magnets or on bands as narrow as its electrons' and holes', whose masses depend strongly on the functional and the U, and whose real carriers often hop as small polarons."}}, "run_times": {"this_property": ["r²SCAN+U single point with band energies, 4 runs (36 atoms, 98 k-points, spin-polarised): from 37 s (bands at 23 k-points) to 4.2 min (bands at 320 k-points) on 16 vCPUs, summing to 11 min.", "BoltzTraP2, band interpolation and Boltzmann transport (36 atoms, 11 bands, 141 irreducible k-points): 4 s on 4 vCPUs (Intel Xeon).", "Together these used 3.1 vCPU-hours."]}}